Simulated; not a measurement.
{"series": "Capture at the levels of B_Si–v_C in 4H-SiC", "what_changes": "the charge", "about": "These values are gathered from the members' own records, and the series may have further members that aren't given here. A pair of members is compared in the methods that have both. The methods disagree on it if two put it in opposite orders, each by more than any stated margin, and it's otherwise too close to tell if one is within that margin. Signs are counted likewise. A percentage is null where the mean size is within the margin. Agreement between methods doesn't show that they're right.", "quantities": [{"quantity": "the level above the valence band, in eV", "methods_and_checks": ["DFT, in supercells of 120 to 224 sites, with the screened hybrid HSE06, r²SCAN with 1/ε∞ of exact exchange (DD-r²SCAN), the middle-range hybrid HISS and plain r²SCAN. Each has its own band edges and its own curves, along the line between the two charges' minima. A small v is a vacancy. HSE06's levels passed their lab check, missing 55 measured ones, mostly in Si, Ge and GaN, by 0.13 eV on average (10% of the gap), while HISS's and r²SCAN's failed it. HSE06's differences within a host missed by 0.14 eV, nearly their own mean size, its only three in oxides were about 0.4 eV too shallow, and no gate oxide or silicon nitride was checked."], "members": [{"member": "(+1/0)", "note": "It lies on the hexagonal site of C and the quasi-cubic site of Si. Its own record has further notes.", "HSE06": 2.11, "HISS": 2.43, "r²SCAN": 1.69}, {"member": "(0/-1)", "note": "It lies on the hexagonal site of C and the quasi-cubic site of Si.", "HSE06": 2.66, "DD-r²SCAN": 2.89, "HISS": 3.1, "r²SCAN": 2.31}]}, {"quantity": "the mean of the two charges' relaxation energies, in eV", "methods_and_checks": ["DFT, in supercells of 120 to 224 sites, with the screened hybrid HSE06, r²SCAN with 1/ε∞ of exact exchange (DD-r²SCAN), the middle-range hybrid HISS and plain r²SCAN. Each has its own band edges and its own curves, along the line between the two charges' minima. A small v is a vacancy. These missed their lab check: 20 in HSE06, mostly in GaN, were too large by 0.17 eV on average (53% of their mean), as an offset and not a factor, though changes within a host were good to 28%."], "members": [{"member": "(+1/0)", "note": "It lies on the hexagonal site of C and the quasi-cubic site of Si. Its own record has further notes.", "HSE06": 0.47, "DD-r²SCAN": 0.49, "HISS": 0.53, "r²SCAN": 0.45}, {"member": "(0/-1)", "note": "It lies on the hexagonal site of C and the quasi-cubic site of Si.", "HSE06": 0.44, "DD-r²SCAN": 0.47, "HISS": 0.5, "r²SCAN": 0.42}], "agreement": {"margin": 0.03, "all methods": {"on_each_member's_sign": {"agree": 2, "disagree": 0}, "on_each_pair's_order": {"agree": 0, "disagree": 0}}, "DD-r²SCAN against HSE06": {"on_each_member's_sign": {"agree": 2, "disagree": 0}, "on_each_pair's_order": {"agree": 0, "disagree": 0}, "mean_difference": 0.025, "mean_absolute_difference_as_percent_of_the_mean_size": 5.5, "mean_absolute_difference_in_changes_between_members_as_percent_of_their_mean_size": null}, "HISS against HSE06": {"on_each_member's_sign": {"agree": 2, "disagree": 0}, "on_each_pair's_order": {"agree": 0, "disagree": 0}, "mean_difference": 0.06, "mean_absolute_difference_as_percent_of_the_mean_size": 13.2, "mean_absolute_difference_in_changes_between_members_as_percent_of_their_mean_size": null}, "r²SCAN against HSE06": {"on_each_member's_sign": {"agree": 2, "disagree": 0}, "on_each_pair's_order": {"agree": 0, "disagree": 0}, "mean_difference": -0.02, "mean_absolute_difference_as_percent_of_the_mean_size": 4.4, "mean_absolute_difference_in_changes_between_members_as_percent_of_their_mean_size": null}}}, {"quantity": "the classical barrier to capturing an electron, in eV, where the level is in the gap and the curves give one under 2.5", "methods_and_checks": ["DFT, in supercells of 120 to 224 sites, with the screened hybrid HSE06, r²SCAN with 1/ε∞ of exact exchange (DD-r²SCAN), the middle-range hybrid HISS and plain r²SCAN. Each has its own band edges and its own curves, along the line between the two charges' minima. A small v is a vacancy. These missed their lab check: half of 16 in HSE06 were 0.12 to 2.3 eV where the measured activation energy is under 0.09, so a high one doesn't show that the real capture is slow."], "members": [{"member": "(+1/0)", "note": "It lies on the hexagonal site of C and the quasi-cubic site of Si. Its own record has further notes. HSE06's and DD-r²SCAN's rest on an extended curve."}, {"member": "(0/-1)", "note": "It lies on the hexagonal site of C and the quasi-cubic site of Si.", "HSE06": 0.01, "DD-r²SCAN": 0.06, "HISS": 0.03, "r²SCAN": 0.0}]}, {"quantity": "the classical barrier to capturing a hole, in eV, where the level is in the gap and the curves give one under 2.5", "methods_and_checks": ["DFT, in supercells of 120 to 224 sites, with the screened hybrid HSE06, r²SCAN with 1/ε∞ of exact exchange (DD-r²SCAN), the middle-range hybrid HISS and plain r²SCAN. Each has its own band edges and its own curves, along the line between the two charges' minima. A small v is a vacancy. These missed their lab check: half of 16 in HSE06 were 0.12 to 2.3 eV where the measured activation energy is under 0.09, so a high one doesn't show that the real capture is slow."], "members": [{"member": "(+1/0)", "note": "It lies on the hexagonal site of C and the quasi-cubic site of Si. Its own record has further notes."}, {"member": "(0/-1)", "note": "It lies on the hexagonal site of C and the quasi-cubic site of Si. HSE06's is over 2.5. r²SCAN's rests on an extended curve."}]}]}